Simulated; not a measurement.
{"reaction": "SiCl3(NiPr2) → SiHCl3 + iPrN=CMe2", "what": "β-Hydride elimination from NiPr2 in trichloro(diisopropylamino)silane, in the gas", "ligands": {"NiPr2": "diisopropylamido"}, "about": "Each species is calculated as one uncharged molecule in vacuum, in its lowest form found, whatever its form in a real solid, liquid or vapour. Molecules are chosen to fill series, and some have never been made.", "series": ["β-Hydride elimination from NiPr2 in MCl3(NiPr2), in the gas", "β-Hydride elimination from X in SiCl3X, in the gas", "β-Hydride elimination from NiPr2 in Si(NiPr2)Z3, in the gas"], "method": {"program": "The DFT code, in Gaussian basis sets, with all electrons and scalar relativity (X2C).", "structures": "Shapes, conformers and spins were searched with the learned potential OrbMol-v2. The lowest few of each spin were then relaxed in PBE0-D3(BJ), which also gave the harmonic vibrations. That used x2c-TZVPPall on C and H, and the energies' basis on other atoms.", "energies": "Single points on those structures, each with a search for lower electronic states, in x2c-TZVPPall (quadruple zeta from K on) with added diffuse functions, and with no counterpoise correction. Open shells are unrestricted, and so is a singlet where that lowers it. Each species has the spin that is lowest in ωB97M-V, which is the main method. ωB97M(2) is a double hybrid.", "CCSD(T)": "On restricted Hartree–Fock orbitals, in x2c-TZVPPall, plus MP2's change on going to x2c-QZVPPall with added diffuse functions. Hf to Hg instead have cc-pwCVTZ-PP and cc-pwCVQZ-PP, with core potentials. The valence is correlated, with any shells just under it, and the rest is frozen. It isn't extrapolated to a complete basis.", "thermal_terms": "An ideal gas at 1 bar, of rigid rotors with PBE0-D3(BJ)'s unscaled harmonic vibrations. The entropy of modes under about 100 cm⁻¹ is damped by Grimme's formula. Only one conformer counts, so entropies and free energies of floppy molecules are rough. All the methods share these terms, and the spin–orbit shift.", "charges_and_bond_orders": "Intrinsic charges and spin populations come from the DFT code's own form of intrinsic atomic orbitals, and bond orders are Wiberg–Mayer indices in similar orbitals.", "spin_orbit_coupling": "Only degenerate radicals' first-order lowering is counted, from their PBE0 orbitals, or for a free atom from the DFT code's built-in PBE atom."}, "check_against_measurements": "This kind of step is unchecked, as the check had no such case. On 16 measured enthalpies of reductive elimination (of H2, CH4, SiH4 or a halogen, mostly from groups 13 and 14), ωB97M-V is off by a mean of 11 kJ/mol (3.7%), and passes the marks that were set beforehand.", "check_of_the_search": "Of 139 random reactions that were searched again, with 2.5 times the effort and other random starts, 0 of 263 species and 2 of 32 saddles came out over 4 kJ/mol lower. The largest fall in a barrier was 41 kJ/mol (13%). The reaction enthalpies moved by a mean of 0.1 kJ/mol (0.04%). That leaves out 1 whose repeat hadn't ended.", "products_less_reactants": {"enthalpy_at_298_K_kJ_per_mol": {"ωB97M-V": 142.0, "PBE0-D3(BJ)": 143.8, "r²SCAN-D4": 133.0, "ωB97M(2)": 140.1, "CCSD(T)": 137.8}, "agreement": "The 5 values agree on its sign. They span 11 kJ/mol, or 8% of ωB97M-V's.", "its_parts_kJ_per_mol": {"ωB97M-V electronic energy": 159.0, "spin–orbit shift": 0.0, "PBE0-D3(BJ) zero-point energy": -18.3, "heating to 298 K": 1.3}, "PBE0-D3(BJ)_entropy_at_298_K_J_per_mol_K": 196, "ωB97M-V_Gibbs_energy_at_1_bar_kJ_per_mol": {"298 K": 84, "500 K": 43, "700 K": 3}, "D3(BJ)_dispersion's_part_of_PBE0's_value_kJ_per_mol": 29.9}, "barrier": {"path": "One step, in the reactant's spin, in which a hydrogen moves from the ligand's β carbon to the centre, through a four-membered ring. No other mechanism was searched, and one may be faster.", "search": "It's the lowest found in 24 tries with the learned potential OrbMol-v2, refined in PBE0-D3(BJ). Only the potential's own saddle, which lies close by, was followed downhill to both sides.", "check_against_measurements": "This reaction counts as unchecked, as the check had too few cases like it. A check on 9 measured activation energies (of β-hydride elimination from alkyls of B, Al and Ga, and of the decay of SiH4, Si2H6 and GeH4) missed its marks, as only 5 gave a saddle in PBE0. With ωB97M-V added for such saddles, 9 of the same cases give one, and ωB97M-V is off by a mean of 10 kJ/mol (6.3%), and most on Si2H6, whose saddle lies under its products. Its changes between like molecules are 83% off, and too few are clear for a verdict.", "from_the_separate_reactants_to_the_saddle_without_tunnelling": {"enthalpy_at_298_K_kJ_per_mol": {"ωB97M-V": 273.6, "PBE0-D3(BJ)": 262.2, "r²SCAN-D4": 253.3, "ωB97M(2)": 277.8, "CCSD(T)": 280.1}, "agreement": "The 5 values agree on its sign. They span 27 kJ/mol, or 10% of ωB97M-V's.", "its_parts_kJ_per_mol": {"ωB97M-V electronic energy": 288.5, "spin–orbit shift": 0.0, "PBE0-D3(BJ) zero-point energy": -13.8, "heating to 298 K": -1.1}, "PBE0-D3(BJ)_entropy_at_298_K_J_per_mol_K": -5, "ωB97M-V_Gibbs_energy_at_1_bar_kJ_per_mol": {"298 K": 275, "500 K": 276, "700 K": 276}, "D3(BJ)_dispersion's_part_of_PBE0's_value_kJ_per_mol": -0.7}, "saddle_in_PBE0-D3(BJ)": {"imaginary_wavenumber_cm⁻¹": 489, "breaking": [{"bond": "C–H", "length_Å": 1.88, "order": 0.16}, {"bond": "Si–N", "length_Å": 1.821, "order": 0.63}], "forming": [{"bond": "Si–H", "length_Å": 1.576, "order": 0.58}], "moving_hydrogen's_intrinsic_charge_e": -0.2, "centre's_intrinsic_charge_e": 1.08, "atoms_Å": "Si 0.000 0.000 0.000; Cl -1.878 -0.558 -0.843; Cl 0.649 1.092 -1.656; Cl -0.894 0.958 1.647; C -0.496 -3.696 -0.633; C 0.671 -2.777 -0.962; C 0.663 -2.324 -2.410; N 0.717 -1.674 0.019; C 1.823 -1.466 0.745; C 3.173 -1.822 0.226; C 1.751 -1.262 2.220; H -1.446 -3.183 -0.775; H -0.441 -4.040 0.400; H -0.467 -4.567 -1.290; H 1.584 -3.355 -0.794; H 1.518 -1.685 -2.636; H -0.242 -1.768 -2.646; H 0.707 -3.201 -3.058; H 1.392 0.361 0.645; H 3.871 -1.050 0.552; H 3.516 -2.760 0.672; H 3.200 -1.901 -0.857; H 2.548 -0.614 2.580; H 1.897 -2.258 2.663; H 0.785 -0.884 2.544"}}, "rates": {"method": "Transition-state theory for this one path, with no tunnelling or recrossing. It's capped where the step or its reverse would outrun the collisions of hard spheres 5 Å across. It's the forward rate alone, in the high-pressure limit, so a small molecule at a reactor's pressure can be far slower, and a surface far faster. The rates aren't checked against measurements, and an error of 10 kJ/mol changes one 8-fold at 300 °C. The methods share their entropies, whose error can be tenfold too, and isn't in the spread.", "200 °C": {"log10_of_the_rate_per_s": {"ωB97M-V": -17.4, "PBE0-D3(BJ)": -16.2, "r²SCAN-D4": -15.2, "ωB97M(2)": -17.9, "CCSD(T)": -18.1}, "spread_across_methods_in_powers_of_ten": 3.0, "in_ωB97M-V": {"set_by": "the saddle", "ΔH_kJ_per_mol": 273, "log10_of_the_prefactor_of_exp(−ΔH/RT)_per_s": 12.8}}, "300 °C": {"log10_of_the_rate_per_s": {"ωB97M-V": -12.1, "PBE0-D3(BJ)": -11.0, "r²SCAN-D4": -10.2, "ωB97M(2)": -12.4, "CCSD(T)": -12.6}, "spread_across_methods_in_powers_of_ten": 2.4, "in_ωB97M-V": {"set_by": "the saddle", "ΔH_kJ_per_mol": 273, "log10_of_the_prefactor_of_exp(−ΔH/RT)_per_s": 12.8}}, "400 °C": {"log10_of_the_rate_per_s": {"ωB97M-V": -8.3, "PBE0-D3(BJ)": -7.4, "r²SCAN-D4": -6.7, "ωB97M(2)": -8.6, "CCSD(T)": -8.8}, "spread_across_methods_in_powers_of_ten": 2.1, "in_ωB97M-V": {"set_by": "the saddle", "ΔH_kJ_per_mol": 273, "log10_of_the_prefactor_of_exp(−ΔH/RT)_per_s": 12.9}}}, "species": [{"species": "SiCl3(NiPr2)", "name": "trichloro(diisopropylamino)silane", "formula": "C6H14Cl3NSi", "spin": "singlet", "starts_relaxed": {"by the learned potential": 32, "by DFT, until clearly higher": 1}, "in_PBE0-D3(BJ)": {"bonds_to_the_centre": [{"ligand": "Cl", "count": 1, "distances_Å": {"Si–Cl": 2.037}, "bond_order": 0.89, "relaxed_force_constant_N_per_m": 286, "ligand's_intrinsic_charge_e": -0.29}, {"ligand": "Cl", "count": 2, "distances_Å": {"Si–Cl": 2.05}, "bond_order": 0.85, "relaxed_force_constant_N_per_m": 267, "ligand's_intrinsic_charge_e": -0.32}, {"ligand": "NiPr2", "count": 1, "distances_Å": {"Si–N": 1.68}, "bond_order": 0.91, "relaxed_force_constant_N_per_m": 492, "ligand's_intrinsic_charge_e": -0.28}], "angles_degrees": {"Cl–Si–Cl": [105, 107], "Cl–Si–N": [112, 113]}, "centre's_charge_e": {"intrinsic": 1.22, "Bader": 3.01}, "dipole_moment_D": 3.07, "highest_filled_level_eV": -7.0, "orbital_gap_eV": 6.67, "zero_point_energy_kJ_per_mol": 529.9, "entropy_at_298_K_J_per_mol_K": 505, "strongest_harmonic_infrared_bands_[cm⁻¹,km/mol]": [[578, 177], [603, 162], [1032, 98], [1242, 114], [3130, 86]], "atoms_Å": "Si 0.000 0.000 0.000; Cl -1.550 -0.400 -1.259; Cl 1.030 1.587 -0.787; Cl -0.802 0.699 1.752; C -0.341 -3.411 0.177; C 0.912 -2.680 -0.282; C 1.084 -2.718 -1.793; N 1.004 -1.321 0.263; C 2.130 -1.044 1.172; C 3.474 -1.181 0.473; C 2.048 -1.871 2.446; H -1.242 -2.956 -0.237; H -0.420 -3.394 1.264; H -0.312 -4.452 -0.151; H 1.763 -3.215 0.146; H 2.007 -2.217 -2.088; H 0.254 -2.228 -2.301; H 1.127 -3.752 -2.143; H 2.035 0.006 1.471; H 4.281 -0.900 1.151; H 3.657 -2.209 0.152; H 3.517 -0.534 -0.403; H 2.853 -1.594 3.128; H 2.146 -2.939 2.239; H 1.095 -1.705 2.950"}}, {"species": "SiHCl3", "name": "trichlorosilane (TCS)", "formula": "HCl3Si", "spin": "singlet", "starts_relaxed": {"by the learned potential": 16, "by DFT, until clearly higher": 3}, "in_PBE0-D3(BJ)": {"bonds_to_the_centre": [{"ligand": "H", "count": 1, "distances_Å": {"Si–H": 1.468}, "bond_order": 0.87, "relaxed_force_constant_N_per_m": 304, "ligand's_intrinsic_charge_e": -0.12}, {"ligand": "Cl", "count": 3, "distances_Å": {"Si–Cl": 2.03}, "bond_order": 0.91, "relaxed_force_constant_N_per_m": 300, "ligand's_intrinsic_charge_e": -0.3}], "angles_degrees": {"Cl–Si–Cl": [109, 110], "Cl–Si–H": [109]}, "centre's_charge_e": {"intrinsic": 1.02, "Bader": 2.89}, "dipole_moment_D": 0.8, "highest_filled_level_eV": -9.41, "orbital_gap_eV": 8.99, "zero_point_energy_kJ_per_mol": 37.0, "entropy_at_298_K_J_per_mol_K": 315, "strongest_harmonic_infrared_bands_[cm⁻¹,km/mol]": [[248, 6], [493, 23], [600, 275], [796, 242], [2303, 48]], "atoms_Å": "Si 0.000 0.000 0.000; H 1.067 -0.808 -0.602; Cl 0.618 1.927 0.159; Cl -0.438 -0.725 1.845; Cl -1.654 -0.085 -1.173"}}, {"species": "iPrN=CMe2", "name": "N-isopropyl-2-propanimine", "formula": "C6H13N", "smiles": "CC(C)=NC(C)C", "spin": "singlet"}], "run_times": ["search over shapes, conformers and spins, with the learned potential OrbMol-v2, 3 runs (5 to 25 atoms): 46 to 349 s each on 4 vCPUs (AMD EPYC).", "PBE0-D3(BJ) relaxations and vibrations, in the DFT code (25 atoms): 222 s on 16 vCPUs (AMD EPYC).", "single points in four functionals, with PBE0's charges and bond orders, in the DFT code, 2 runs (25 atoms): 103 to 117 s each on 16 vCPUs (AMD EPYC).", "PBE0-D3(BJ) relaxations and vibrations, in the DFT code (5 atoms): 60 s on 4 vCPUs (AMD EPYC).", "single points in four functionals, with PBE0's charges and bond orders, in the DFT code (5 atoms): 18 s on 4 vCPUs (AMD EPYC).", "PBE0-D3(BJ) relaxations and vibrations, in the DFT code (20 atoms): 37 s on 8 vCPUs (AMD EPYC).", "single points in four functionals, with PBE0's charges and bond orders, in the DFT code (20 atoms): 65 s on 8 vCPUs (AMD EPYC).", "CCSD(T) in a triple-zeta basis, and MP2 in a quadruple-zeta one, in the DFT code, 2 runs (25 atoms): 31 to 37 s each on one H200.", "CCSD(T) in a triple-zeta basis, and MP2 in a quadruple-zeta one, in the DFT code (5 atoms): 10 s on 8 vCPUs (AMD EPYC).", "CCSD(T) in a triple-zeta basis, and MP2 in a quadruple-zeta one, in the DFT code (20 atoms): 142 s on 16 vCPUs (AMD EPYC).", "search for the saddle point, with the learned potential OrbMol-v2 (25 atoms): 492 s on 4 vCPUs (AMD EPYC).", "PBE0-D3(BJ) saddle search and vibrations, in the DFT code (25 atoms): 151 s on 16 vCPUs (AMD EPYC)."]}